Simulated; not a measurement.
{"material": "amorphous Al₇₃Nb₂₇ oxide", "family": "amorphous high-κ oxides", "design": {"base": "Al", "second": "Nb", "second_percent": 27, "third": null, "third_percent": 0, "fourth": null, "fourth_percent": 0, "nitrogen": 0}, "nominal_atomic_percent": {"Al": 26.35, "Nb": 9.75, "O": 63.9}, "method": "One cell of this glass, which learned potentials quenched from the melt and DFT then relaxed. One cell's values scatter about the glass's. Springs kept the hot anions from pairing. So fast a quench leaves more disorder than a real glass has, and the composition may really crystallise or unmix. VASP then calculated the cells in r²SCAN+rVV10 at one k-point, without spin. A learned potential proposes how the ions follow a strain or a field, and directions in which it slides are pinned. That can leave one cell's modulus a fifth too high. The moduli are Voigt's averages, an upper bound. Neighbours are counted within 1.32 times the cation's usual distance to its three nearest anions, and their means are over the cations. The mean bond length averages each kind of bond's median. The formation energy is from the elements' crystals and molecules, with no correction. The electrons' responses are plain r²SCAN's. The spectrum is of independent electrons on a finer mesh, with the empty bands raised by HSE06's shift. Tauc's line is fitted where α is 30,000 to 200,000 per cm, and no gap is given where it ends well below the cells' lowest transitions. The index is at 633 nm, from ε∞ in a finite field, with that spectrum's dispersion.", "check_against_measurements": {"summary": "Against measurements on dense films and bulk glasses of oxides and oxynitrides, this method's mean error, and its root-mean-square error in a change, were: density 1% low and 5% (45 cases); Young's modulus 18% low and 21% (29 cases); index 1% high and 3% (34 cases); dielectric constant κ 3% low and 37% (76 cases); Tauc gap 13% low and 23% (31 cases, and 1 with no value). Over amorphous materials of all sorts, they were 1% high and 2% for 50 bond lengths, and 1% high and 13% for 53 coordination numbers. No formation energy or thermal conductivity was compared.", "properties": {"density": {"bar": "met", "least_change_taken_as_resolved": "12%"}, "Young's modulus": {"bar": "missed, with an error in a change of 21% (23% among films), against a bar of 11% and 64% for predicting no change", "least_change_taken_as_resolved": "26%"}, "refractive index": {"bar": "missed, with an error in a change of 4.1% among films, against a bar of 3.5% and 19% for predicting no change", "least_change_taken_as_resolved": "7%"}, "dielectric constant κ": {"bar": "missed, with an error in a change of 37% (45% among films), against a bar of 15% and 90% for predicting no change", "least_change_taken_as_resolved": "57%"}, "Tauc gap": {"bar": "missed, with an error in a change of 23%, against a bar of 9% and 39% for predicting no change", "least_change_taken_as_resolved": "26%"}, "mean bond length": {"bar": "missed, with an error in a change of 2.7% among films, against a bar of 2% and 22% for predicting no change", "least_change_taken_as_resolved": "4%"}, "mean coordination number": {"bar": "missed, with an error in a change of 13% (15% among films), against a bar of 10% and 69% for predicting no change", "least_change_taken_as_resolved": "17%"}}}, "atoms_in_the_cell": {"Al": 26, "Nb": 10, "O": 64}, "density_g_per_cm3": 3.768, "youngs_modulus_gpa": 132.551, "mean_coordination": 4.917, "mean_bond_length_angstrom": 1.875, "formation_energy_ev_per_atom": -3.074, "static_dielectric_constant": 12.316, "refractive_index": 1.876, "tauc_gap_ev": 4.481, "bulk_modulus_gpa": 115.194, "shear_modulus_gpa": 50.661, "electronic_dielectric_constant": 3.404, "hse06_gap_between_levels_at_gamma_ev": 3.618, "failures": [], "structure_from_the_learned_potential": {"cubic_cell_side_angstrom": 10.588, "positions_angstrom": {"Al": [[9.289, 6.648, 0.899], [9.74, 8.083, 3.687], [9.798, 2.677, 8.869], [6.114, 6.889, 7.501], [4.723, 0.35, 1.294], [8.167, 2.405, 5.146], [8.177, 4.903, 7.031], [3.476, 5.433, 7.48], [3.412, 6.61, 10.499], [9.928, 10.45, 8.833], [7.829, 1.977, 1.856], [1.302, 5.975, 2.444], [7.51, 4.648, 9.831], [6.003, 5.438, 1.417], [0.196, 5.506, 8.821], [2.363, 10.499, 2.593], [1.55, 8.391, 4.614], [0.935, 2.715, 3.166], [0.331, 0.655, 4.973], [5.153, 2.975, 6.418], [7.253, 1.906, 8.147], [4.696, 3.82, 9.379], [8.877, 9.654, 1.17], [4.216, 8.231, 3.207], [9.496, 4.818, 4.043], [10.056, 3.74, 1.103]], "Nb": [[3.678, 4.744, 3.829], [4.7, 0.492, 8.207], [7.797, 9.83, 6.188], [2.002, 1.773, 10.369], [2.253, 9.477, 7.367], [5.598, 1.582, 3.78], [0.89, 4.191, 6.248], [1.077, 8.403, 10.502], [7.017, 7.087, 4.507], [5.72, 8.552, 0.065]], "O": [[4.867, 3.197, 4.678], [5.901, 7.933, 8.996], [9.838, 5.467, 7.352], [3.526, 6.558, 3.507], [4.044, 0.775, 3.137], [2.884, 4.61, 5.733], [5.177, 10.373, 10.21], [4.504, 6.677, 6.931], [6.951, 8.234, 6.561], [5.55, 8.196, 4.266], [3.786, 5.434, 9.349], [0.416, 1.339, 9.429], [3.162, 3.047, 9.909], [9.851, 9.521, 10.33], [0.938, 2.623, 5.003], [2.79, 8.1, 9.681], [8.799, 0.578, 1.893], [7.381, 2.528, 3.535], [1.453, 9.43, 1.349], [7.766, 5.884, 0.559], [7.341, 8.909, 0.732], [8.9, 6.475, 3.963], [8.726, 1.206, 8.829], [6.676, 0.209, 7.526], [10.394, 6.853, 10.012], [2.823, 9.177, 3.726], [1.516, 0.157, 6.295], [2.025, 6.672, 0.993], [4.157, 9.474, 7.36], [10.376, 4.107, 9.881], [2.914, 0.557, 8.924], [4.664, 4.071, 7.611], [4.302, 1.488, 6.71], [0.879, 9.355, 8.704], [10.317, 5.453, 1.731], [6.945, 5.814, 5.928], [9.209, 9.705, 7.328], [1.926, 8.027, 6.276], [9.487, 8.128, 1.888], [6.547, 6.096, 2.997], [2.996, 0.773, 1.046], [5.678, 2.159, 8.974], [0.956, 2.657, 1.242], [0.118, 9.419, 4.502], [8.2, 8.767, 4.441], [6.408, 0.383, 4.831], [4.776, 4.399, 2.382], [0.433, 5.215, 4.788], [4.95, 6.83, 0.82], [2.031, 4.318, 2.961], [9.867, 3.402, 2.979], [1.689, 5.262, 7.856], [9.147, 0.966, 5.355], [6.084, 1.369, 1.797], [6.904, 2.602, 6.451], [0.109, 2.943, 7.394], [7.21, 5.73, 8.375], [1.162, 0.94, 3.329], [8.39, 3.203, 0.705], [4.595, 9.196, 1.756], [5.929, 4.307, 10.56], [0.827, 7.28, 3.49], [8.161, 3.536, 8.496], [8.796, 4.007, 5.466]]}}, "structure_relaxed_by_dft": {"cubic_cell_side_angstrom": 10.537, "positions_angstrom": {"Al": [[9.245, 6.607, 0.932], [9.675, 8.127, 3.683], [9.799, 2.654, 8.796], [6.08, 6.851, 7.468], [4.715, 0.367, 1.305], [8.205, 2.462, 5.1], [8.141, 4.889, 6.975], [3.414, 5.434, 7.442], [3.335, 6.529, 0.022], [9.894, 10.368, 8.779], [7.815, 2.011, 1.862], [1.313, 5.932, 2.684], [7.502, 4.59, 9.792], [6.012, 5.39, 1.42], [0.179, 5.518, 8.759], [2.399, 10.438, 2.595], [1.502, 8.43, 4.653], [0.908, 2.648, 3.106], [0.342, 0.707, 4.992], [5.157, 2.969, 6.422], [7.264, 1.905, 8.073], [4.665, 3.835, 9.325], [8.78, 9.616, 1.16], [4.095, 8.099, 3.141], [9.478, 4.845, 3.832], [10.005, 3.716, 1.068]], "Nb": [[3.648, 4.624, 3.8], [4.736, 0.472, 8.164], [7.796, 9.777, 6.118], [2.012, 1.739, 10.291], [2.265, 9.446, 7.369], [5.59, 1.571, 3.798], [0.79, 4.254, 6.13], [1.056, 8.347, 10.519], [6.993, 7.019, 4.489], [5.626, 8.498, 0.079]], "O": [[4.845, 3.189, 4.691], [5.887, 7.886, 8.964], [9.801, 5.501, 7.249], [3.309, 6.447, 3.43], [4.042, 0.771, 3.145], [2.786, 4.572, 5.693], [5.17, 10.352, 10.168], [4.468, 6.658, 6.891], [6.926, 8.165, 6.495], [5.463, 8.007, 4.153], [3.72, 5.424, 9.333], [0.448, 1.307, 9.304], [3.17, 3.016, 9.847], [9.761, 9.456, 10.279], [0.84, 2.615, 4.95], [2.812, 8.061, 9.759], [8.767, 0.597, 1.885], [7.341, 2.553, 3.54], [1.438, 9.43, 1.37], [7.728, 5.863, 0.546], [7.218, 8.878, 0.817], [8.9, 6.507, 4.045], [8.709, 1.196, 8.775], [6.68, 0.215, 7.472], [10.32, 6.797, 9.995], [2.814, 9.137, 3.76], [1.525, 0.181, 6.301], [1.933, 6.596, 1.086], [4.172, 9.422, 7.3], [10.337, 4.105, 9.816], [2.924, 0.521, 8.868], [4.6, 4.078, 7.566], [4.316, 1.469, 6.66], [0.902, 9.264, 8.714], [10.204, 5.406, 1.863], [6.901, 5.719, 5.889], [9.194, 9.62, 7.282], [1.891, 7.99, 6.29], [9.422, 8.105, 1.875], [6.655, 5.941, 2.997], [3.001, 0.801, 1.05], [5.685, 2.182, 8.871], [0.904, 2.588, 1.179], [0.059, 9.443, 4.57], [8.096, 8.777, 4.36], [6.391, 0.35, 4.83], [4.796, 4.361, 2.384], [0.557, 5.185, 4.442], [4.892, 6.775, 0.912], [2.093, 4.111, 2.868], [9.757, 3.286, 2.905], [1.643, 5.304, 7.776], [9.092, 0.986, 5.38], [6.076, 1.377, 1.815], [6.926, 2.65, 6.388], [0.18, 2.984, 7.342], [7.183, 5.689, 8.336], [1.192, 0.914, 3.335], [8.321, 3.22, 0.647], [4.461, 9.157, 1.732], [5.898, 4.291, 10.497], [0.786, 7.396, 3.471], [8.183, 3.528, 8.407], [8.934, 4.041, 5.398]]}}, "run_times": ["melt and quench on the learned potential PET-MAD-S 1.6, 6 runs (99 to 100 atoms): 2,753 to 6,504 s each on 4 vCPUs (AMD EPYC, Intel Xeon).", "r²SCAN+rVV10 relaxation in VASP, 6 runs (99 to 100 atoms): 222 to 877 s each on 16 vCPUs (AMD EPYC, Intel Xeon).", "r²SCAN response to a field in VASP, 4 runs (99 to 100 atoms): 1,072 to 1,803 s each on 16 vCPUs (AMD EPYC, Intel Xeon).", "r²SCAN+rVV10 force constants in VASP, 4 runs (99 to 100 atoms): 438 to 613 s each on 16 vCPUs (AMD EPYC).", "r²SCAN+rVV10 elastic constants in VASP, 6 runs (99 to 100 atoms): 570 to 1,103 s each on 16 vCPUs (AMD EPYC, Intel Xeon).", "HSE06 levels in VASP, 4 runs (99 to 100 atoms): 142 to 380 s each on 16 vCPUs (AMD EPYC, Intel Xeon).", "r²SCAN optical spectrum in VASP, 4 runs (99 to 100 atoms): 495 to 900 s each on 16 vCPUs (AMD EPYC, Intel Xeon)."]}